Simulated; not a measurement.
{"formula": "Al6C3N2", "space_group": "R-3m", "property": "point defect", "of": {"defect": "N vacancy"}, "method": {"name": "HSE06 supercell at one k-point, with the atoms held where r²SCAN left them after a search in PBEsol, and corrected for its size", "program": "VASP 6.6.1, with our DFT code for the band gap and the permittivities, and pydefect 0.10.1 for the correction", "known_error": "Seven anion vacancies' levels were 0.5 eV from measured ones on average; those tests had no host whose gap r²SCAN closes."}, "notes": ["Charges from +3 to +1 were calculated, in a supercell of 99 atoms whose images lie 9.8 Å apart. There, at one mean-value k-point, away from Γ, VASP relaxed six defect structures with PBEsol, and then, with r²SCAN, the best at each charge that the defect held. A relaxation stops, often at its first step in the second functional, once it is predicted to gain under 4 meV more in the first or 8 meV in the second, and that gain is counted. One that runs out of steps may have up to 50 meV left. The size correction (after Kumagai and Oba) uses a static permittivity of 12.2 to 13.2 by axis, from our DFT code's perturbation theory with r²SCAN. That functional gives this crystal next to no gap, so the permittivity is a rough one, from a coarse k-mesh that avoids the points of high symmetry, and with the response to a field in HSE06.", "VASP then ran HSE06 on one of the defect's structures and on the perfect cell, with the atoms held. Those are the states that were stable in r²SCAN or might become so, and the hybrid hasn't tested any other charge. The valence-band top is the perfect cell's highest level, moved by r²SCAN's step from its k-point to the true top, and the gap of 0.4 eV is HSE06's by our DFT code."], "caution": "Some of these results are doubtful; see the notes after them.", "structure": {"cell": {"a": 3.257, "c": 40.257}, "sites": [["Al", "6c", 0, 0, 0.0873], ["Al", "6c", 0, 0, 0.1893], ["Al", "6c", 0, 0, 0.3087], ["C", "3a", 0, 0, 0], ["C", "6c", 0, 0, 0.1349], ["N", "6c", 0, 0, 0.2636]], "relaxed_in": "r²SCAN", "starting_structure": "a measured one from the Crystallography Open Database"}, "values": {"host_band_gap_eV": 0.41, "stable_charges": [1, 0], "further_charges_may_be_stable": true, "transition_levels": [{"charges": "+1/0", "above_valence_band_eV": null, "below_conduction_band_eV": null}]}, "ground_state": {"method": "r²SCAN", "program": "our DFT code", "energy_above_hull_meV_per_atom": 101, "magnetic_order": "none"}, "notes_on_the_results": {"notes": ["As the Fermi level rises through the gap, the defect's charge goes from +1 to 0. (+1/0) isn't settled: at a charge of 0, not every starting structure settled in the search for a distortion that traps its electron. It isn't known whether the defect can turn negative.", "Counting from the valence-band top, the study from r²SCAN's energies, in the same gap, has (+1/0) not settled.", "At a charge of +1, its 4 nearest Al (at first 1.81 to 2.01 Å away) move by up to 0.2 Å outwards and 0.2 Å inwards.", "The study in r²SCAN has these doubts, which the hybrid hasn't tested. With the Fermi level at the valence-band top, C on N's site and a distant vacancy of C together cost 0.8 eV less, so there this vacancy may turn into such a pair.", "In r²SCAN the crystal's bands meet or nearly do, so its step to the valence-band top is rough.", "The remaining notes are on the crystal's structure and ground state.", "The ground state's bands, in r²SCAN, touch or overlap only slightly, and that functional can close a real gap."]}, "run_times": {"this_property": ["Our DFT code, r²SCAN single point (11 atoms, 100 k-points): 5 s on 4 vCPUs (AMD EPYC).", "Our DFT code, HSE06 single point (11 atoms, 128 k-points): 14 s on 16 vCPUs (AMD EPYC).", "Our DFT code, r²SCAN single point with band energies (11 atoms, 196 k-points, bands at 4 k-points): 6 s on 4 vCPUs (AMD EPYC).", "Our DFT code, r²SCAN DFPT permittivity and Born charges with their ground state (11 atoms, 100 k-points): 41 s on 16 vCPUs (AMD EPYC).", "Our DFT code, HSE06 DFPT permittivity and Born charges with their ground state (11 atoms, 100 k-points): 31 min on 16 vCPUs (AMD EPYC).", "Our DFT code, r²SCAN DFPT Γ-point phonons with their ground state (11 atoms, 100 k-points): 2.1 min on 16 vCPUs (AMD EPYC).", "pydefect, finite-size charge corrections, 8 runs: 2 to 3 s each on 4 vCPUs (AMD EPYC), summing to 19 s.", "Its runs, timed or not, include those on the perfect crystal, and the semilocal search for the defect's structures."]}}